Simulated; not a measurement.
{"material": "P6₃/mmc Cr₂AlC(0001) on P6₃/mmc Pr(0001)", "family": "joints between two conductors", "design": {"substrate": "Pr", "film": "Cr2AlC", "fit": 1}, "method": "One abrupt interface between two stoichiometric slabs in vacuum, at 0 K, with the film strained to the substrate. Indices are on the axes of each space group's standard setting. Each crystal was relaxed beforehand in r²SCAN+rVV10 in VASP. The learned potential PET-MAD ranked its faces and endings, and with D3 chose the arrangement, and but for magnetic metals and some other magnets set the film's thinning and inner displacements and each slab's far face, which DFT holds as they are. r²SCAN+rVV10 in our DFT code (PAW, 480 eV, dipole correction) relaxed up to 6 Å on each side of the interface, and the same atoms of each slab alone, for up to three pairs of endings. The values are those of the pair with the highest work of separation less the cost of its two cuts, which is the potential's less what the bare slabs gain in DFT.", "check_against_measurements": {"summary": "The works were compared with published values for 30 pairs. The 6 pairs of solid elements, whose values rest on estimated surface energies, were 0.27 J/m² off (root mean square), but the 24 of a metal on a carbide, nitride or boride, mostly measured as liquid drops and then raised by 28% (the median by which the solid metals' calculated surface energies exceed their liquids' measured surface tensions), were 1.3 J/m² too high on average, and their differences hardly beat predicting none (1.15 against 1.26 J/m²). The work functions of 41 faces, nearly all of elements, were 0.31 eV off, and 0.11 eV too low on average. Works between other compounds, and the distance, are unchecked. About a fifth of the library was added after this comparison: most of its magnets, ordered alloys and semimetals, every crystal of over 24 atoms, and those with Pr, Nd or a noble gas.", "properties": {"work of separation": {"bar": "missed, with an error in a change of 1.18 J/m², against a bar of 0.45 and 1.44 for predicting no change", "least_change_taken_as_resolved": "1.45 J/m²"}, "contact potential": {"bar": "missed, with an error in a change of 0.41 eV, against a bar of 0.30 and 0.82 for predicting no change", "least_change_taken_as_resolved": "0.45 eV"}}}, "warnings": ["Cr₂AlC is taken to have no magnetic order, and so has no spin here, whether or not r²SCAN would give it a moment.", "The 4f electrons of Pr are held in the core, as for a trivalent atom, by pslibrary's PAW files with an added f projector that was set by agreement with VASP.", "Nothing tests how far the two crystals would react in time, or whether this interface could be grown. Other faces, endings or oxygen contents can give very different values."], "caution": "Some of these results are doubtful; see the notes after them.", "substrate": {"formula": "Pr", "space_group": "P6_3/mmc", "lattice_lengths_A": [3.727, 3.727, 11.948], "face": "(0001)", "cells_in_the_ending": 1, "outer_planes_before_relaxing": "Pr, Pr at 3.0 Å", "bare_work_function_eV": 3.37}, "film": {"formula": "Cr2AlC", "space_group": "P6_3/mmc", "lattice_lengths_A": [2.824, 2.824, 12.603], "face": "(0001)", "cells_in_the_ending": 1, "outer_planes_before_relaxing": "Cr, C at 1.1 Å, Cr at 2.1 Å", "on_the_relaxed_bare_face": "each element's outermost atom lies at a depth of 0.0 Å for Cr, 1.0 Å for C and 4.2 Å for Al", "note": "The lattice lengths are the unstrained crystal's, and the bare levels the strained film's.", "bare_work_function_eV": 4.73}, "fit": "7 cells of Cr₂AlC(0001) on 4 of Pr(0001), with [41-50] along [11-20], in 48.1 Å² and 72 atoms; the film is strained by −0.2% and −0.2% in the plane and +0.0% along its normal", "values": {"work_of_separation_J_per_m2": 3.18, "shortest_distance_across_A": 2.64, "contact_potential_eV": 1.36}, "standard_errors": {}, "definitions": {"work_of_separation_J_per_m2": "The energy to part the interface into two relaxed slabs, with the film still strained.", "shortest_distance_across_A": "The shortest distance between an atom of the substrate and one of the film.", "contact_potential_eV": "The film's work function less the substrate's, on the bare faces that join."}, "search": ["the learned potential PET-MAD, with D3's dispersion, relaxed 32 placings of 2 pairs of endings, and has a work of separation of 3.12 J/m² for this one", "Pr ends, before relaxing and in one cell of its face, in Pr, Pr at 3.0 Å", "Cr₂AlC ends, before relaxing and in one cell of its face, in Cr, C at 1.1 Å, Cr at 2.1 Å", "the potential has no spin, and was given La in place of Pr"], "other_endings": ["in the same DFT with Cr₂AlC ending in Al, Cr at 2.1 Å, which ranks 0.37 J/m² behind: contact potential +1.12 eV and work of separation 2.74 J/m², with a bare work function of 4.49 eV for Cr₂AlC and Al–Pr nearest across (its joined cell's furthest atom, of Al, moved 0.23 Å; less sure, for a rearranged bare slab)"], "bonding": "shortest distance across 2.64 Å (Cr–Pr, the film's atom first); contacts within 1.17 times their covalent radii and 0.7 Å of both atoms' shortest: Cr–Pr 18.7 per nm² at 2.64–3.29 Å", "structure": {"cell_A": [[7.454, 0.0, 0.0], [-3.727, 6.456, 0.0], [0.0, 0.0, 35.84]], "symbols": "Pr Pr Pr Pr Pr Pr Pr Pr Pr Pr Pr Pr Pr Pr Pr Pr Al Cr C Cr Al Cr C Cr Al Cr C Cr Al Cr C Cr Al Cr C Cr Al Cr C Cr Al Cr C Cr Al Cr C Cr Al Cr C Cr Al Cr C Cr Al Cr C Cr Al Cr C Cr Al Cr C Cr Al Cr C Cr", "substrate_atoms": 16, "positions_from_the_learned_potential_A": [[0.0, 2.15, 6.99], [-3.72, 6.45, 9.78], [-2.0, 5.49, 12.78], [4.58, 3.85, 15.54], [-1.86, 5.37, 6.99], [-1.85, 3.22, 9.78], [-0.13, 2.19, 12.65], [6.47, 0.64, 15.81], [3.73, 2.15, 6.99], [0.01, 6.45, 9.78], [1.71, 5.41, 12.87], [1.03, 3.68, 15.55], [1.87, 5.37, 6.99], [1.87, 3.22, 9.78], [3.62, 2.24, 12.86], [2.76, 0.48, 15.58], [-1.09, 5.03, 28.85], [-2.69, 5.33, 26.67], [2.1, 0.11, 25.61], [-1.09, 5.03, 24.53], [-2.69, 5.33, 22.42], [-1.09, 5.03, 20.31], [2.12, 0.12, 19.23], [-2.69, 5.37, 18.17], [3.7, 4.11, 28.85], [2.1, 4.41, 26.67], [3.17, 5.64, 25.61], [3.7, 4.1, 24.53], [2.1, 4.41, 22.43], [3.7, 4.09, 20.32], [3.18, 5.64, 19.28], [2.13, 4.46, 18.16], [5.83, 2.26, 28.85], [4.23, 2.57, 26.67], [-2.16, 3.8, 25.61], [5.83, 2.26, 24.53], [4.23, 2.57, 22.43], [5.83, 2.29, 20.33], [-2.18, 3.8, 19.21], [4.22, 2.53, 18.14], [1.04, 3.18, 28.85], [-0.56, 3.49, 26.67], [0.5, 4.72, 25.61], [1.04, 3.18, 24.53], [-0.56, 3.5, 22.42], [1.05, 3.19, 20.31], [0.5, 4.69, 19.21], [-0.59, 3.48, 18.14], [3.17, 1.34, 28.85], [1.57, 1.64, 26.67], [2.63, 2.87, 25.61], [3.17, 1.34, 24.53], [1.57, 1.65, 22.43], [3.16, 1.36, 20.32], [2.63, 2.88, 19.19], [1.53, 1.64, 18.15], [1.57, 5.95, 28.85], [-0.03, 6.26, 26.67], [4.76, 1.03, 25.61], [1.57, 5.95, 24.53], [-0.04, 6.26, 22.42], [1.56, 5.94, 20.33], [4.74, 1.04, 19.27], [0.01, 6.24, 18.18], [0.51, 0.42, 28.85], [6.36, 0.72, 26.67], [-0.03, 1.95, 25.61], [0.51, 0.42, 24.53], [6.36, 0.73, 22.42], [0.52, 0.42, 20.33], [-0.02, 1.98, 19.25], [6.35, 0.73, 18.29]], "relaxed_positions_A": [[0.0, 2.15, 6.99], [-3.72, 6.45, 9.78], [-2.02, 5.42, 12.89], [5.06, 3.33, 15.84], [-1.86, 5.37, 6.99], [-1.85, 3.22, 9.78], [-0.1, 2.29, 12.83], [7.25, 0.28, 15.85], [3.73, 2.15, 6.99], [0.01, 6.45, 9.78], [1.82, 5.45, 12.85], [1.51, 3.34, 15.87], [1.87, 5.37, 6.99], [1.87, 3.22, 9.78], [3.63, 2.09, 12.83], [3.47, -0.07, 15.85], [-0.77, 5.14, 28.99], [-2.37, 5.45, 26.81], [2.42, 0.22, 25.75], [-0.77, 5.14, 24.67], [-2.37, 5.45, 22.58], [-0.77, 5.13, 20.5], [2.43, 0.21, 19.43], [-2.36, 5.45, 18.36], [4.02, 4.22, 28.99], [2.42, 4.52, 26.81], [3.49, 5.75, 25.75], [4.02, 4.22, 24.67], [2.42, 4.51, 22.59], [4.01, 4.22, 20.5], [3.5, 5.77, 19.42], [2.44, 4.56, 18.34], [6.15, 2.38, 28.99], [4.55, 2.68, 26.81], [-1.84, 3.91, 25.75], [6.15, 2.37, 24.67], [4.56, 2.69, 22.59], [6.17, 2.39, 20.51], [-1.84, 3.91, 19.42], [4.54, 2.64, 18.41], [1.36, 3.3, 28.99], [-0.24, 3.6, 26.81], [0.82, 4.83, 25.75], [1.36, 3.3, 24.67], [-0.23, 3.61, 22.59], [1.36, 3.29, 20.47], [0.83, 4.81, 19.4], [-0.27, 3.61, 18.33], [3.49, 1.45, 28.99], [1.89, 1.76, 26.81], [2.95, 2.99, 25.75], [3.49, 1.45, 24.67], [1.88, 1.77, 22.59], [3.47, 1.46, 20.52], [2.94, 3.0, 19.39], [1.92, 1.73, 18.34], [1.89, 6.06, 28.99], [0.29, 6.37, 26.81], [5.08, 1.14, 25.75], [1.89, 6.06, 24.67], [0.29, 6.37, 22.59], [1.9, 6.04, 20.52], [5.08, 1.15, 19.49], [0.33, 6.38, 18.43], [0.83, 0.53, 28.99], [6.68, 0.84, 26.81], [0.29, 2.07, 25.75], [0.82, 0.53, 24.67], [6.69, 0.83, 22.59], [0.83, 0.54, 20.49], [0.31, 2.07, 19.37], [6.65, 0.85, 18.41]], "largest_force_eV_per_A": 0.06}, "notes_on_the_results": {"warnings": ["The joined cell has rearranged, moving an atom of Pr in Pr by 3.7 Å, and another search could end elsewhere.", "Alone, the slab of Pr has rearranged, moving an atom of Pr by 2.1 Å, much as in the joined cell. Its bare levels are that slab's, and the work is measured against it."]}, "run_times": ["structure search with the learned potential PET-MAD and D3 (72 atoms): 131 s on 16 vCPUs (AMD EPYC).", "r²SCAN+rVV10 relaxation of a slab in our DFT code, 5 runs (56 to 72 atoms): 62 to 690 s each on 16 vCPUs (AMD EPYC).", "r²SCAN+rVV10 single point of a slab in our DFT code, 4 runs (56 to 72 atoms): 50 to 158 s each on 16 vCPUs (AMD EPYC).", "r²SCAN+rVV10 relaxation of a slab in our DFT code (16 atoms): 349 s on 16 vCPUs (AMD EPYC).", "r²SCAN+rVV10 single point of a slab in our DFT code (16 atoms): 67 s on 16 vCPUs (AMD EPYC)."]}